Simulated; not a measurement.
{"material": "amorphous SiO₂/largely crystalline HfO₂ with an oxide layer of 50% Bi and 50% Zr", "family": "dipole layers between amorphous silica and largely crystalline hafnia", "design": {"dopant": "Bi", "codopant": "Zr", "share": 50}, "added_cations_1e14_per_cm2": {"Bi": 3.63, "Zr": 3.63}, "method": "Learned potentials made this structure. NEP89 quenched the two films, and PET-MAD relaxed them, and then, with every mass set to 25 u, melted the middle of the stack at 5000 K, held it at 3200 K for 4.5 ps, cooled it to 1400 K in 9 ps and then to 100 K, and relaxed it. r²SCAN at 500 eV (PAW, Γ point, dipole correction) then relaxed it for up to 12 steps, towards 0.12 eV/Å. Atoms tagged 0 stayed where the potentials put them, and those tagged 2 moved as one body. The undoped stacks' and crystalline oxides' values were calculated beforehand in the DFT code, with the same PAW files. A threshold shift is the vacuum step of a blank, which is the same stack with a layer of HfO₂, less this stack's.", "check_against_measurements": "This method missed its check: for six elements, differences between mean shifts were 0.32 V off, where 0.25 was allowed and predicting no change gives 0.44. That supports a large change's direction, and not its size. The other quantities are unchecked. No measured shift was compared for Bi. No measured shift was compared for Zr.", "limits": "There is no silicon channel, gate metal or fixed charge, and the layer was put at the interface by hand. The potentials have no explicit long-range electrostatics. PET-MAD's energies favour large dipoles more than r²SCAN's do, so it probably exaggerates differences between layers. The slab's free faces can set its gap. The melt's height is fixed by an assumed volume for each oxide, which the added thickness mostly repeats.", "note": "This is one small glass. Its step scatters from glass to glass by 0.6 to 1.2 V, depending on the layer, so only the mean of many is a prediction. A state's shares are as the DFT code divides it among the atoms, and another division would give other shares.", "zero_of_the_shifts": "The blank only adds HfO₂ to HfO₂, which should shift nothing, yet its vacuum step lies 0.26 ± 0.05 V from that of the stack with no layer, for an unknown cause. So the zero of these shifts is unsure by about that much, and those from the blank were mostly more negative than the measured ones.", "threshold_shift_of_all_cells_V": {"mean": -0.333, "standard_error": 0.068, "cells": 127, "mean_from_the_stack_with_no_layer": -0.069}, "r2SCAN": {"vacuum_step_hafnia_less_silica_eV": -1.811, "slab_gap_eV": 3.854, "highest_filled_state_shares": {"O": 0.81, "Si": 0.01, "Hf": 0.02, "Zr": 0.01, "Bi": 0.15}, "lowest_empty_state_shares": {"O": 0.44, "Si": 0.01, "Hf": 0.05, "Zr": 0.04, "Bi": 0.46}, "threshold_shift_V": 0.311, "largest_force_left_eV_per_angstrom": 0.086, "dopants": {"Bi": {"effective_coordination_number": 3.18, "oxygen_bond_angstrom": 2.161, "share_of_its_oxygens_on_Si": 0.55, "share_of_its_oxygens_on_Hf": 0.27}, "Zr": {"effective_coordination_number": 5.31, "oxygen_bond_angstrom": 2.096, "share_of_its_oxygens_on_Si": 0.26, "share_of_its_oxygens_on_Hf": 0.74}}, "Si_O_Si_bridges": 43, "oxygens_on_one_Si": 10, "O_O_bonds": 0}, "structure_from_the_learned_potentials": {"cell_angstrom": [10.5, 10.5, 29.0], "elements": "O Si O O O O Si O O O Si O O O Si O O Si O Si O Si O O O Si O Si Si O Si Si O O O O Si O O O O O Si O O O O O Si Si Si Si O O O O O O O O Si O O Si Si Si O O Si O Si O O Hf O Hf Hf Hf Hf O Hf O Hf Hf O O Hf O Hf O Hf O Hf O O Hf O O O Hf O Hf O O O O O O O O O O Hf O O O O O O O O O O O Hf Hf Hf O Hf O O Hf O O O O Hf O Hf O Hf O O O Zr O O Zr O O Zr O O O Zr O O Bi O O O Bi Bi O O Bi", "tags": "0101000010011010010001010111010000100011110111101101010110111110100100111122112212211212121122221111122122211221212221111222122111121211122221211111111111111111111111", "positions_angstrom": [[2.121, 7.28, 5.026], [6.354, 9.327, 9.641], [10.264, 1.556, 7.761], [2.261, 8.624, 14.326], [2.691, 8.242, 7.516], [8.355, 8.876, 6.581], [4.831, 10.38, 5.91], [0.05, 10.174, 5.8], [6.476, 1.991, 11.904], [6.27, 8.581, 8.149], [0.687, 0.964, 6.538], [2.589, 9.703, 11.863], [1.071, 2.705, 9.971], [10.127, 7.461, 5.397], [1.946, 8.468, 12.748], [0.096, 8.623, 7.813], [5.405, 4.219, 6.176], [5.024, 5.215, 9.976], [1.073, 3.748, 7.366], [0.381, 2.865, 8.52], [3.674, 9.359, 5.332], [8.716, 4.152, 9.98], [3.021, 3.514, 5.503], [7.284, 8.256, 10.432], [0.8, 4.905, 5.042], [5.01, 2.688, 11.803], [7.665, 2.919, 9.892], [4.15, 1.253, 15.44], [0.868, 6.426, 5.61], [4.954, 3.654, 10.452], [1.425, 3.586, 5.791], [3.498, 0.993, 8.132], [4.831, 1.484, 5.436], [4.603, 10.494, 7.502], [7.053, 0.312, 9.783], [6.742, 6.724, 6.419], [9.913, 8.779, 6.351], [4.023, 2.496, 7.735], [3.09, 0.609, 9.613], [1.454, 4.982, 11.255], [9.18, 8.418, 14.453], [8.209, 5.694, 9.941], [6.857, 8.356, 6.663], [3.578, 5.873, 10.092], [2.62, 7.125, 12.126], [9.665, 3.935, 8.729], [6.004, 6.022, 11.057], [1.055, 6.288, 7.229], [2.221, 6.309, 10.782], [7.486, 6.748, 10.952], [1.317, 7.613, 8.119], [9.641, 7.395, 13.27], [0.813, 2.128, 5.388], [0.328, 8.252, 12.491], [2.126, 0.716, 7.28], [4.064, 1.361, 11.776], [9.584, 3.964, 11.34], [6.137, 9.443, 5.667], [8.908, 1.133, 11.553], [1.412, 7.226, 9.696], [3.707, 0.0, 10.979], [2.755, 1.912, 14.949], [0.919, 2.705, 12.64], [5.452, 5.758, 6.789], [7.552, 1.542, 10.774], [3.242, 7.932, 5.998], [4.287, 6.706, 6.183], [4.929, 9.512, 10.469], [4.372, 2.923, 6.192], [5.309, 5.519, 8.396], [0.667, 3.586, 11.321], [8.359, 6.942, 12.317], [2.676, 9.619, 18.285], [7.8, 5.707, 18.524], [2.592, 3.361, 21.953], [4.342, 4.775, 22.439], [4.426, 5.681, 18.76], [9.517, 3.082, 19.672], [4.342, 10.022, 22.452], [6.096, 5.887, 22.158], [6.073, 8.344, 19.94], [9.591, 3.357, 21.957], [0.842, 4.772, 22.439], [2.727, 8.374, 19.887], [7.863, 9.846, 16.638], [2.592, 0.635, 22.156], [9.756, 7.998, 19.971], [4.341, 8.648, 23.924], [0.803, 0.345, 18.535], [7.838, 3.4, 23.911], [4.306, 0.616, 18.354], [5.998, 6.962, 18.253], [9.593, 2.106, 23.54], [2.591, 8.609, 21.969], [4.338, 3.403, 23.909], [0.843, 10.02, 22.452], [9.572, 1.411, 18.232], [0.831, 4.446, 16.565], [0.774, 1.898, 20.03], [1.127, 5.882, 18.192], [6.622, 4.397, 15.159], [7.844, 4.773, 22.442], [0.841, 6.207, 23.969], [7.688, 9.759, 20.302], [4.342, 0.964, 23.969], [6.089, 3.362, 21.955], [6.089, 8.61, 21.969], [0.8, 4.449, 19.967], [7.885, 1.94, 20.085], [0.842, 0.963, 23.97], [0.845, 3.401, 23.909], [0.73, 10.02, 16.541], [2.592, 7.354, 23.548], [4.338, 4.488, 20.358], [7.847, 6.206, 23.972], [9.592, 0.63, 22.161], [6.094, 0.635, 22.158], [8.021, 7.047, 16.708], [6.033, 4.422, 18.356], [4.267, 2.017, 19.832], [0.914, 9.679, 20.275], [9.593, 5.885, 22.154], [9.59, 8.606, 21.967], [4.342, 6.208, 23.968], [6.139, 3.019, 19.834], [7.84, 10.02, 22.454], [6.092, 2.111, 23.539], [1.125, 7.134, 19.945], [2.432, 3.048, 19.837], [7.843, 4.508, 20.301], [2.344, 1.737, 18.066], [2.593, 2.111, 23.538], [4.36, 9.798, 20.279], [2.591, 5.887, 22.153], [2.93, 7.019, 18.073], [8.844, 4.031, 17.977], [7.894, 0.325, 18.616], [7.842, 0.961, 23.974], [9.594, 7.353, 23.548], [0.842, 8.648, 23.924], [6.094, 7.356, 23.55], [4.38, 7.159, 20.205], [7.837, 8.647, 23.925], [3.924, 10.36, 16.256], [2.598, 3.374, 16.354], [4.622, 7.832, 15.92], [10.224, 6.019, 13.906], [6.4, 8.294, 16.667], [5.878, 9.506, 18.25], [7.82, 7.218, 20.008], [2.678, 8.551, 16.302], [4.61, 3.609, 13.051], [2.812, 4.408, 18.269], [5.534, 1.271, 14.608], [9.717, 8.681, 16.38], [8.976, 2.719, 14.548], [9.725, 6.417, 18.614], [6.902, 2.431, 15.803], [3.654, 4.812, 15.606], [4.485, 2.265, 16.743], [0.838, 7.37, 16.685], [5.027, 5.321, 14.138], [10.034, 1.308, 13.321], [9.603, 9.291, 18.475], [6.243, 1.481, 18.322], [9.434, 4.753, 15.426]]}, "structure_after_r2SCAN": {"cell_angstrom": [10.5, 10.5, 29.0], "elements": "O Si O O O O Si O O O Si O O O Si O O Si O Si O Si O O O Si O Si Si O Si Si O O O O Si O O O O O Si O O O O O Si Si Si Si O O O O O O O O Si O O Si Si Si O O Si O Si O O Hf O Hf Hf Hf Hf O Hf O Hf Hf O O Hf O Hf O Hf O Hf O O Hf O O O Hf O Hf O O O O O O O O O O Hf O O O O O O O O O O O Hf Hf Hf O Hf O O Hf O O O O Hf O Hf O Hf O O O Zr O O Zr O O Zr O O O Zr O O Bi O O O Bi Bi O O Bi", "tags": "0101000010011010010001010111010000100011110111101101010110111110100100111122112212211212121122221111122122211221212221111222122111121211122221211111111111111111111111", "positions_angstrom": [[2.121, 7.28, 5.026], [6.271, 9.241, 9.651], [10.264, 1.556, 7.761], [2.03, 8.547, 14.113], [2.691, 8.242, 7.516], [8.355, 8.876, 6.581], [4.831, 10.38, 5.91], [0.05, 10.174, 5.8], [6.498, 1.984, 11.869], [6.27, 8.581, 8.149], [0.687, 0.964, 6.538], [2.453, 9.64, 11.72], [1.012, 2.732, 9.999], [10.127, 7.461, 5.397], [1.84, 8.353, 12.533], [0.096, 8.623, 7.813], [5.405, 4.219, 6.176], [4.934, 5.057, 9.913], [1.073, 3.748, 7.366], [0.381, 2.865, 8.52], [3.674, 9.359, 5.332], [8.598, 4.059, 9.862], [3.021, 3.514, 5.503], [7.128, 8.123, 10.451], [0.8, 4.905, 5.042], [4.988, 2.569, 11.727], [7.627, 2.769, 9.742], [3.969, 1.069, 15.15], [0.868, 6.426, 5.61], [4.94, 3.482, 10.342], [1.425, 3.586, 5.791], [3.498, 0.993, 8.132], [4.831, 1.484, 5.436], [4.603, 10.494, 7.502], [6.963, 0.208, 9.819], [6.742, 6.724, 6.419], [9.913, 8.779, 6.351], [4.023, 2.496, 7.735], [3.061, 0.63, 9.6], [1.232, 5.036, 11.276], [9.096, 8.307, 14.118], [7.986, 5.56, 9.778], [6.857, 8.356, 6.663], [3.423, 5.561, 10.01], [2.684, 7.061, 12.007], [9.637, 3.916, 8.678], [5.849, 5.873, 11.044], [1.055, 6.288, 7.229], [2.165, 6.212, 10.72], [7.331, 6.586, 10.859], [1.317, 7.613, 8.119], [9.594, 7.211, 13.023], [0.813, 2.128, 5.388], [0.266, 8.026, 12.185], [2.126, 0.716, 7.28], [4.101, 1.204, 11.759], [9.408, 3.92, 11.264], [6.137, 9.443, 5.667], [8.906, 1.047, 11.448], [1.429, 7.216, 9.674], [3.642, -0.09, 10.919], [2.569, 1.71, 14.644], [0.748, 2.767, 12.666], [5.452, 5.758, 6.789], [7.528, 1.461, 10.721], [3.242, 7.932, 5.998], [4.287, 6.706, 6.183], [4.812, 9.384, 10.405], [4.372, 2.923, 6.192], [5.309, 5.519, 8.396], [0.505, 3.606, 11.319], [8.28, 6.695, 12.168], [2.428, 9.424, 17.962], [7.577, 5.518, 18.17], [2.361, 3.152, 21.595], [4.112, 4.566, 22.081], [4.208, 5.471, 18.385], [9.289, 2.887, 19.32], [4.111, 9.813, 22.094], [5.866, 5.678, 21.8], [5.854, 8.122, 19.588], [9.36, 3.148, 21.599], [0.611, 4.563, 22.081], [2.498, 8.157, 19.544], [7.647, 9.679, 16.3], [2.361, 0.426, 21.798], [9.53, 7.794, 19.622], [4.11, 8.439, 23.566], [0.57, 0.164, 18.199], [7.608, 3.19, 23.554], [4.082, 0.408, 18.06], [5.783, 6.753, 17.886], [9.362, 1.897, 23.183], [2.361, 8.4, 21.611], [4.108, 3.194, 23.552], [0.612, 9.811, 22.094], [9.338, 1.231, 17.895], [0.626, 4.272, 16.237], [0.542, 1.7, 19.694], [0.902, 5.695, 17.844], [6.489, 4.281, 14.91], [7.613, 4.564, 22.084], [0.611, 5.998, 23.612], [7.46, 9.546, 19.959], [4.112, 0.755, 23.611], [5.859, 3.153, 21.597], [5.859, 8.401, 21.611], [0.561, 4.25, 19.637], [7.662, 1.74, 19.741], [0.612, 0.754, 23.613], [0.614, 3.192, 23.552], [0.475, 9.903, 16.228], [2.362, 7.145, 23.19], [4.131, 4.295, 19.996], [7.617, 5.997, 23.614], [9.361, 0.42, 21.803], [5.864, 0.426, 21.8], [7.816, 6.913, 16.361], [5.816, 4.205, 17.998], [4.03, 1.823, 19.515], [0.686, 9.468, 19.934], [9.363, 5.676, 21.796], [9.36, 8.397, 21.609], [4.112, 5.999, 23.61], [5.908, 2.821, 19.49], [7.61, 9.811, 22.096], [5.862, 1.902, 23.181], [0.9, 6.927, 19.601], [2.198, 2.847, 19.487], [7.616, 4.307, 19.94], [2.129, 1.548, 17.74], [2.362, 1.902, 23.18], [4.128, 9.597, 19.922], [2.36, 5.678, 21.796], [2.72, 6.823, 17.732], [8.623, 3.842, 17.616], [7.673, 0.132, 18.289], [7.612, 0.752, 23.616], [9.363, 7.144, 23.19], [0.612, 8.439, 23.566], [5.863, 7.147, 23.192], [4.16, 6.95, 19.845], [7.607, 8.438, 23.568], [3.74, 10.191, 15.993], [2.403, 3.209, 16.008], [4.406, 7.649, 15.578], [10.197, 5.888, 13.723], [6.191, 8.132, 16.314], [5.668, 9.297, 17.921], [7.592, 7.006, 19.662], [2.486, 8.364, 16.038], [4.482, 3.506, 12.923], [2.573, 4.216, 17.946], [5.366, 1.061, 14.348], [9.51, 8.533, 16.055], [8.823, 2.517, 14.382], [9.497, 6.22, 18.268], [6.687, 2.288, 15.544], [3.488, 4.697, 15.398], [4.284, 2.123, 16.421], [0.625, 7.23, 16.408], [4.882, 5.256, 13.947], [10.003, 1.18, 13.226], [9.37, 9.114, 18.158], [6.0, 1.27, 18.016], [9.227, 4.592, 15.124]]}, "run_times": ["melt and quench of 2 cells with the learned potential PET-MAD, 64 runs (166 atoms): 2,964 to 5,564 s each on 4 vCPUs (AMD EPYC).", "r²SCAN relaxation, 128 runs (166 atoms): 110 to 725 s each on 16 vCPUs (AMD EPYC, Intel Xeon).", "HSE06 single point, 4 runs (166 atoms): 494 to 808 s each on 16 vCPUs (AMD EPYC, Intel Xeon)."]}